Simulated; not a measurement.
{"formula": "YScO2Se", "space_group": "P2_1/m", "property": "point defect", "of": {"defect": "F on O's site", "site": ["O", "2e", 0.9691, 0.25, 0.1038]}, "method": {"name": "r²SCAN supercell at one k-point, searched from several starting structures in PBEsol, relaxed in VASP, given its energies by single points in our DFT code, corrected for its size, and set against HSE06's band edges", "program": "VASP 6.6.1 for the supercells' structures, with our DFT code for their energies, our DFT code for the band edges and the permittivity, and pydefect 0.10.1 for the correction", "known_error": "Twenty donors' levels were 0.15 eV from measured ones on average, but the seven deeper than 0.1 eV were 0.4 off and the worst 1.4; formation energies were 0.5 eV off for Schottky and Frenkel pairs, nearly all in halides, and a like calculation of neutral oxygen vacancies was 0.8 eV off. All those tests but the oxygen vacancies' had VASP's energies for the supercells, and not our DFT code's. The cells weren't relaxed again in our DFT code, which would usually change the energies only slightly."}, "notes": ["Charges from +1 to −1 were calculated, in a supercell of 60 atoms whose images lie 10.1 Å apart. There, at one mean-value k-point, away from Γ, VASP relaxed eleven defect structures with PBEsol, and then, with r²SCAN, the best at each charge that the defect held. A relaxation stops, often at its first step in the second functional, once it is predicted to gain under 4 meV more in the first or 8 meV in the second, and that gain is counted. One that runs out of steps may have up to 50 meV left. The size correction (after Kumagai and Oba) uses a static permittivity of 11 to 21 by axis. Of two sites it is on the one that is lowest at a charge of +1, by 0.20 eV in PBEsol. Its other charges were started only there, and on another site its levels may differ.", "The remaining notes are on the crystal's structure and ground state.", "The gap in r²SCAN is typically 20 to 30% too narrow, by our tests."], "caution": "Some of these results are doubtful; see the notes after them.", "structure": {"cell": {"a": 6.378, "b": 3.935, "c": 7.322, "beta": 110.66}, "sites": [["Y", "2e", 0.1879, 0.25, 0.4343], ["Sc", "2e", 0.1562, 0.25, 0.9269], ["O", "2e", 0.9691, 0.25, 0.1038], ["O", "2e", 0.9861, 0.25, 0.6333], ["Se", "2e", 0.5328, 0.25, 0.2551]], "relaxed_in": "r²SCAN", "starting_structure": "a calculated one from the Alexandria database"}, "values": {"host_band_gap_eV": 3.25, "stable_charges": [1, 0], "further_charges_may_be_stable": true, "transition_levels": [{"charges": "+1/0", "above_valence_band_eV": 2.88, "below_conduction_band_eV": 0.37}], "formation_energy_with_fermi_level_at_valence_band_top_eV": {"+1": -2.0, "0": 0.88}, "formation_energy_with_fermi_level_in_mid_gap_eV": -0.37, "growth_for_these_energies": {"favours_the_defect": "most", "chemical_potentials_from_elements_at_0_K_eV": {"F": -5.41, "O": -5.56}, "in_equilibrium_with": ["solid Y₂Se₃ from the Materials Project", "solid Y₂O₂Se from the Materials Project", "solid Y₃Se₄ (structure by analogy)", "solid Y₂OSeF₂ (structure by analogy)"]}, "unpaired_electrons": {"+1": 0, "0": 1}}, "ground_state": {"method": "r²SCAN", "program": "our DFT code", "energy_above_hull_meV_per_atom": 5, "magnetic_order": "none"}, "notes_on_the_results": {"notes": ["Aligned by the mean electrostatic potential, HSE06's valence-band top lies 0.29 eV below r²SCAN's, and its conduction-band bottom 0.25 eV above r²SCAN's, whose gap is 2.70 eV with the supercell's settings. Unless it is said below, a deep level stays put while those edges move, so its depth changes by that edge's shift.", "The formation energies and levels are from single points in our DFT code with r²SCAN, at the same k-point, on the structures that VASP relaxed: the perfect cell's and the defect's at a charge of +1, and also as the trapped electron distorts it. The elements' energies are our DFT code's too, as the chemical potentials are. The structures, the spins, the orbitals that decide which states count and the relaxation that follows a capture are VASP's. So are r²SCAN's own gap and band edges above.", "At the level (+1/0) the electron is localised on a single Sc (one with 1 F, 3 O and 3 Se neighbours), though it is at the point of spreading. Its energy is taken from the orbital that it fills, in the distorted cell with that orbital empty, since r²SCAN would spread it out, and moves with the conduction-band bottom from r²SCAN to HSE06. It isn't known whether the defect can turn negative, since no starting structure put a second electron into the first one's distortion.", "At a charge of +1, it has 3 Sc at 2.24 Å, 1 Y at 2.48 Å and 4 O at 2.55 to 2.67 Å, where O had 3 Sc at 2.05 to 2.11 Å, 1 Y at 2.33 Å and 4 O at 2.60 to 2.70 Å. At a charge of 0 the defect has the localised electron. 60% of its orbital is on one Sc. The Sc's 3 bonds to O, of 2.00 to 2.11 Å, lengthen by 0.06 Å, its bond to F, of 2.23 Å, lengthens by 0.05 Å, and its 3 bonds to Se, of 2.72 to 3.22 Å, lengthen by between 0.02 and 0.07 Å.", "These energies put the crystal 5 meV per atom above its competing phases of other formulas, which is within the functional's error, so it is taken as level with them, which narrows the chemical potentials' range or fixes them.", "At a charge of 0 the defect can capture a hole from the valence-band top, which frees 2.88 eV. Its luminescence isn't settled, since no structure was found in which the atoms are at rest and the carrier is still tightly trapped in the same way.", "At a charge of −1 the extra electrons spread widely from each of the search's usual starting structures that settled in PBEsol, whose conduction band lies too low. So four distorted starting structures were relaxed again at a k-point where that band lies 0.41 eV higher. None gave a settled structure with those electrons localised in the gap. A DX centre isn't ruled out.", "F₂ and O₂ are taken as no richer than at 1000 K and 1 bar, and all else is at 0 K. With the Fermi level less than 2.00 eV above the valence-band top its energy is below zero, so it would form until it had pushed the Fermi level back.", "Only the nearest neighbours are listed, so longer bonds may be left out. HSE06 often makes so wide a gap too narrow, by a few tenths of an eV or, in the widest, by over 2 eV, so levels may lie further from one edge or both than is given, and one just inside the true gap may be missed. The edges' error also passes into the formation energies of charged states, and of those with a shallow or localised carrier."]}, "run_times": {"this_property": ["Our DFT code, r²SCAN single point (10 atoms, 54 k-points): 9 s on 4 vCPUs (AMD EPYC).", "Our DFT code, HSE06 single point with band energies (10 atoms, 54 k-points, bands at 3 k-points): 46 s on 16 vCPUs (AMD EPYC).", "Our DFT code, r²SCAN single point with band energies (10 atoms, 120 k-points, bands at 4 k-points): 12 s on 4 vCPUs (AMD EPYC).", "Our DFT code, r²SCAN DFPT Γ-point phonons, permittivity and Born charges with their ground state (10 atoms, 54 k-points, further k-points of its own for the field's response): 26 s on 16 vCPUs (AMD EPYC).", "pydefect, finite-size charge corrections, 15 runs: 2 to 5 s each on 4 vCPUs (AMD EPYC), summing to 38 s.", "Our DFT code, r²SCAN single point, 3 runs (60 atoms, 1 k-point): from 17 s to 37 s (charged cell) on 4 vCPUs (Intel Xeon), summing to 84 s.", "Our DFT code, r²SCAN single point with band energies (10 atoms, 120 k-points, bands at 16 k-points): 10 s on 4 vCPUs (Intel Xeon).", "Its runs, timed or not, include those on the perfect crystal, and any on an element, but not those behind its hull of competing phases."]}}